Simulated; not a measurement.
{"formula": "Pd5AgAu12", "space_group": "C2/m", "property": "relaxed structure and formation energy", "method": {"name": "r²SCAN", "program": "dft", "known_error": "On alloys and other crystals with few anions or none in our tests, it missed measured formation enthalpies by 0.05 eV per atom and volumes by 1.5% on average. Its competing phases and elements may have used any of our builds. Put on one zero, their energies agreed within 0.13 meV per atom in nine of ten, but about one magnetic run in fifty ended in another state."}, "notes": ["A learned potential took the relaxation's first steps, and DFT finished it. No distortion of lower symmetry was looked for, except any that an order of spins or orbitals brings, so the crystal may be unstable against one.", "The values with spin–orbit coupling rest on a further run, with no atom moved. All the others leave it out.", "The hull is built from a list of measured and predicted phases of these elements, in the same method. Most of those were relaxed by a learned potential and then loosely by DFT, which in a few left the potential's cell as it was.", "In our tests the cohesive energies of 22 transition metals missed by 0.4 eV per atom on average, and a compound carries its elements' errors in proportion.", "The states at the Fermi level are averaged over about 0.1 eV.", "A label such as Pd1 counts that element's sites, in the structure's order.", "The formation energy is relative to fcc Pd (ferromagnetic in r²SCAN, unlike the real metal; the moments lower that metal by about 10 meV per Pd atom), fcc Ag and fcc Au.", "Our list of phases has no other structure of this formula, so none was compared."], "structure": {"cell": {"a": 14.862, "b": 8.616, "c": 4.953, "beta": 108.46}, "sites": [["Pd", "2a", 0, 0, 0], ["Pd", "4i", 0.1664, 0, 0.4975], ["Pd", "4i", 0.3334, 0, 0.9976], ["Ag", "2d", 0, 0.5, 0.5], ["Au", "4g", 0, 0.3333, 0], ["Au", "4h", 0, 0.1634, 0.5], ["Au", "8j", 0.1665, 0.1648, 0.9981], ["Au", "8j", 0.1674, 0.3347, 0.5006]], "relaxed_in": "r²SCAN", "before_relaxation": {"source": "a calculated one from the Alexandria database", "space_group": "C2/m", "cell": {"a": 15.069, "b": 8.778, "c": 4.957, "beta": 108.84}, "sites": [["Pd", "2a", 0, 0, 0], ["Pd", "4i", 0.1664, 0, 0.4972], ["Pd", "4i", 0.3331, 0, 0.9976], ["Ag", "2d", 0, 0.5, 0.5], ["Au", "4g", 0, 0.3335, 0], ["Au", "4h", 0, 0.163, 0.5], ["Au", "8j", 0.1665, 0.1649, 0.9977], ["Au", "8j", 0.1674, 0.3349, 0.4999]]}}, "values": {"formation_energy_eV_per_atom": -0.1, "energy_above_hull_meV_per_atom": 5, "cohesive_energy_eV_per_atom": 3.68, "band_gap_eV": 0.0, "states_at_fermi_level_per_eV_per_atom": 0.3, "unenhanced_sommerfeld_coefficient_mJ_per_K2_per_mol_of_atoms": 0.71, "density_g_per_cm3": 16.58, "volume_Å3_per_atom": 16.71, "magnetic_order": "none", "formation_energy_with_spin_orbit_eV_per_atom": -0.106, "band_gap_with_spin_orbit_eV": 0.0, "states_at_fermi_level_with_spin_orbit_per_eV_per_atom": 0.31, "dimensions_of_bonding": 3, "is_polar": false, "nearest_neighbours_Å": {"Au–Au": 2.82, "Pd–Au": 2.85, "Ag–Au": 2.86}, "neighbours": {"Pd1 and Pd2": "10 Au at 2.85 to 2.88 Å and 2 Pd at 2.89 to 2.90 Å [cuboctahedron]", "Pd3": "10 Au at 2.85 to 2.89 Å, 1 Pd at 2.90 Å and 1 Ag at 2.90 Å [cuboctahedron]", "Ag": "10 Au (4 at 2.86, 4 at 2.87 and 2 at 2.90 Å) and 2 Pd at 2.90 Å [cuboctahedron]", "Au1": "3 Pd (2 at 2.86 and 1 at 2.87 Å), 2 Ag at 2.86 Å and 7 Au (3 at 2.87, 2 at 2.88 and 2 at 2.90 Å) [cuboctahedron]", "Au2 and Au4": "7 Au at 2.82 to 2.90 Å, 4 Pd at 2.85 to 2.88 Å and 1 Ag at 2.87 to 2.90 Å [cuboctahedron]", "Au3": "7 Au at 2.84 to 2.89 Å and 5 Pd (1 at 2.85, 3 at 2.86 and 1 at 2.89 Å) [cuboctahedron]"}, "lowest_mixture_of_other_formulas": [{"formula": "Pd3Au8", "space_group": "C2/m", "share_of_atoms": 0.733, "formation_energy_eV_per_atom": -0.099, "structure_is_from": "Alexandria"}, {"formula": "PdAgAu2", "space_group": "P4/mmm", "share_of_atoms": 0.133, "formation_energy_eV_per_atom": -0.122, "structure_is_from": "Alexandria"}, {"formula": "Pd2AgAu3", "space_group": "Fddd", "share_of_atoms": 0.133, "formation_energy_eV_per_atom": -0.126, "structure_is_from": "Alexandria"}], "energy_above_that_mixture_meV_per_atom": 5}, "notes_on_the_results": {"notes": ["No lower state came from starting with parallel spins."]}, "run_times": {"relaxation_and_ground_state": ["The learned potential PET-MAD, first guess at the structure, which DFT may not use (18 atoms): 12 s on 4 vCPUs (Intel Xeon).", "r²SCAN single point, 2 runs (18 atoms): 19 s (96 k-points, light settings) and 50 s (36 k-points, spin-polarised) on 4 vCPUs.", "r²SCAN single point, 3 runs (18 atoms): from 25 s (96 k-points, spin-polarised, light settings) to 87 s (784 k-points) on 16 vCPUs (Intel Xeon), summing to 2.3 min.", "r²SCAN relaxation, 2 runs (18 atoms): 36 s (135 k-points, 6 steps) and 2.4 min (784 k-points, 5 steps) on 16 vCPUs (Intel Xeon).", "r²SCAN single point with band energies (18 atoms, 144 k-points, bands at 221 k-points): 61 s on 16 vCPUs (Intel Xeon).", "r²SCAN single point with density of states (18 atoms, 60 k-points, 480-point k-mesh for the density of states): 17 s on 16 vCPUs (AMD EPYC).", "r²SCAN+SOC single point with density of states (18 atoms, 60 k-points, 480-point k-mesh for the density of states): 1.9 min on 16 vCPUs (Intel Xeon).", "Together these used 2.4 vCPU-hours."]}}